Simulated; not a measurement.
{"formula": "Cu2ZnGeSe4", "space_group": "I-4", "property": "a calculation that gave no result", "of": "the gap in a hybrid that is tuned to an exact condition in this crystal", "method": {"name": "an optimally tuned hybrid, starting from the crystal as relaxed in r²SCAN", "program": "Our DFT code; Quantum ESPRESSO 7.5 and the patched development version 8.0dev_s227 for the tuning; Wannier90 4.0.3", "in_general": "It is a PBE-based variant of Wing et al.'s hybrid (arXiv:2012.03278). Exact exchange has a share 1/ε∞ at long range. At short range it is tuned until removing an electron from a valence Wannier function costs its level's depth. Elements beyond Ni bring spin–orbit coupling. On 16 simple solids' measured cells, ours missed measured gaps by 0.13 eV on average, 0.4 at worst, allowing for omitted zero-point motion. Quantum ESPRESSO gives the energies, Wannier90 the function, pydefect the images' term and our DFT code the bands. Our own scripts find the share and the function's level and spread, and take spin–orbit coupling and off-mesh edges from a simpler hybrid."}, "notes": ["Its times may leave out other runs that it had begun."], "structure": {"cell": {"a": 5.599, "c": 11.109}, "sites": [["Cu", "2a", 0, 0, 0], ["Cu", "2c", 0, 0.5, 0.25], ["Zn", "2b", 0, 0, 0.5], ["Ge", "2d", 0, 0.5, 0.75], ["Se", "8g", 0.2462, 0.2452, 0.1256]], "relaxed_in": "r²SCAN", "starting_structure": "a calculated one from the Open Quantum Materials Database"}, "notes_on_the_results": {"notes": ["The electrons did not reach self-consistency in the tuning's supercell."]}, "run_times": {"this_calculation": ["Quantum ESPRESSO and Wannier90, range-separated hybrid ΔSCF removal energy of a Wannier function, from a neutral and a charged supercell (40 atoms, 1 k-point, reduced cutoffs): 1.8 h on 16 vCPUs (Intel Xeon).", "pydefect, image-charge correction: 1 s on 4 vCPUs (AMD EPYC).", "Quantum ESPRESSO and Wannier90, range-separated hybrid ΔSCF removal energy of a Wannier function, from a neutral and a charged supercell, with its SCF unconverged, 2 runs (reduced cutoffs): 17 min to 1.8 h each on 16 vCPUs (Intel Xeon)."]}}